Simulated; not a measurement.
{"material": "amorphous SiO₂/largely crystalline HfO₂ with an oxide layer of 75% Sc and 25% Ga", "family": "dipole layers between amorphous silica and largely crystalline hafnia", "design": {"dopant": "Ga", "codopant": "Sc", "share": 75}, "added_cations_1e14_per_cm2": {"Ga": 1.81, "Sc": 5.44}, "method": "Learned potentials made this structure. NEP89 quenched the two films, and PET-MAD relaxed them, and then, with every mass set to 25 u, melted the middle of the stack at 5000 K, held it at 3200 K for 4.5 ps, cooled it to 1400 K in 9 ps and then to 100 K, and relaxed it. r²SCAN at 500 eV (PAW, Γ point, dipole correction) then relaxed it for up to 12 steps, towards 0.12 eV/Å. Atoms tagged 0 stayed where the potentials put them, and those tagged 2 moved as one body. The undoped stacks' and crystalline oxides' values were calculated beforehand in the DFT code, with the same PAW files. A threshold shift is the vacuum step of a blank, which is the same stack with a layer of HfO₂, less this stack's.", "check_against_measurements": "This method missed its check: for six elements, differences between mean shifts were 0.32 V off, where 0.25 was allowed and predicting no change gives 0.44. That supports a large change's direction, and not its size. The other quantities are unchecked. No measured shift was compared for Ga. Measured with Sc alone, in other stacks: −0.05 V for a whole film of its oxide, with fixed charge taken out (Adachi et al., ECS Transactions 11(4), 157, 2007).", "limits": "There is no silicon channel, gate metal or fixed charge, and the layer was put at the interface by hand. The potentials have no explicit long-range electrostatics. PET-MAD's energies favour large dipoles more than r²SCAN's do, so it probably exaggerates differences between layers. The slab's free faces can set its gap. The melt's height is fixed by an assumed volume for each oxide, which the added thickness mostly repeats.", "note": "This is one small glass. Its step scatters from glass to glass by 0.6 to 1.2 V, depending on the layer, so only the mean of many is a prediction. A state's shares are as the DFT code divides it among the atoms, and another division would give other shares.", "zero_of_the_shifts": "The blank only adds HfO₂ to HfO₂, which should shift nothing, yet its vacuum step lies 0.26 ± 0.05 V from that of the stack with no layer, for an unknown cause. So the zero of these shifts is unsure by about that much, and those from the blank were mostly more negative than the measured ones. This layer's mean shift is negative from the blank and positive from the stack with no layer, so the calculation doesn't show which way it moves a threshold.", "threshold_shift_of_all_cells_V": {"mean": -0.206, "standard_error": 0.065, "cells": 125, "mean_from_the_stack_with_no_layer": 0.062}, "r2SCAN": {"vacuum_step_hafnia_less_silica_eV": -1.535, "slab_gap_eV": 4.147, "highest_filled_state_shares": {"O": 0.95, "Si": 0.02, "Hf": 0.01, "Sc": 0.02, "Ga": 0.0}, "lowest_empty_state_shares": {"O": 0.5, "Si": 0.01, "Hf": 0.37, "Sc": 0.08, "Ga": 0.05}, "threshold_shift_V": 0.39, "largest_force_left_eV_per_angstrom": 0.076, "dopants": {"Ga": {"effective_coordination_number": 4.32, "oxygen_bond_angstrom": 1.903, "share_of_its_oxygens_on_Si": 0.11, "share_of_its_oxygens_on_Hf": 1.0}, "Sc": {"effective_coordination_number": 5.5, "oxygen_bond_angstrom": 2.116, "share_of_its_oxygens_on_Si": 0.38, "share_of_its_oxygens_on_Hf": 0.79}}, "Si_O_Si_bridges": 39, "oxygens_on_one_Si": 19, "O_O_bonds": 0}, "structure_from_the_learned_potentials": {"cell_angstrom": [10.5, 10.5, 29.0], "elements": "O O O O O O O O O Si O O Si Si O Si Si Si O O O O O O O Si O O O O O Si O O O O O O O O O O Si Si Si O Si O O O Si O O O Si Si O O Si Si Si O Si O Si Si O O Si O Si Si O Hf O O Hf Hf Hf O O Hf Hf O O O O Hf O O O O Hf Hf Hf Hf Hf O O O O Hf Hf O O O Hf O Hf O O O Hf Hf O O Hf O O Hf O Hf O O O Hf Hf O O O O O O Hf O O O O O O O O O O O Sc O O O O Sc O Sc O Sc O O Ga Sc O O Sc O Ga", "tags": "01101110110101000101001000100111001000011100110111111101000100000100111121112212122111121122111111222112222212221121222222121221111122122212111111111111111111111111", "positions_angstrom": [[2.528, 2.356, 7.98], [4.208, 8.682, 9.852], [8.644, 0.212, 10.664], [9.384, 2.866, 5.707], [4.068, 2.016, 10.338], [0.176, 3.681, 13.764], [6.938, 10.46, 15.651], [5.701, 1.542, 8.365], [9.497, 1.537, 15.351], [3.209, 7.401, 9.731], [9.777, 0.232, 5.977], [2.468, 6.888, 11.036], [1.121, 2.605, 8.754], [6.161, 0.394, 14.248], [4.651, 5.591, 5.438], [5.046, 5.304, 8.592], [5.757, 1.38, 6.753], [9.649, 9.586, 10.071], [10.267, 6.33, 7.793], [5.55, 9.301, 13.816], [6.161, 8.542, 8.095], [0.676, 4.146, 8.598], [7.143, 0.499, 12.844], [8.3, 8.687, 6.426], [2.06, 7.514, 8.578], [2.782, 2.344, 6.362], [10.348, 1.261, 12.446], [6.246, 7.569, 5.652], [6.214, 5.723, 7.56], [9.264, 8.057, 10.293], [0.505, 9.749, 11.011], [8.325, 6.816, 10.68], [2.756, 3.814, 5.674], [6.211, 10.37, 6.278], [6.643, 1.953, 10.754], [10.495, 1.789, 7.913], [9.468, 9.701, 8.432], [2.093, 6.323, 6.268], [4.251, 1.66, 6.139], [6.262, 9.818, 10.551], [1.393, 2.231, 10.274], [5.594, 4.004, 9.41], [6.706, 8.83, 6.598], [8.045, 3.649, 6.294], [0.996, 0.132, 12.327], [2.268, 2.304, 15.352], [3.29, 5.213, 6.256], [1.136, 5.942, 12.964], [2.815, 3.237, 12.295], [4.447, 6.352, 9.595], [3.29, 4.145, 18.839], [2.502, 0.631, 11.941], [6.793, 7.262, 10.25], [8.447, 6.57, 12.256], [1.117, 7.121, 7.307], [7.153, 0.47, 11.204], [1.428, 1.684, 5.713], [7.371, 4.934, 5.466], [9.78, 4.975, 8.559], [2.734, 2.078, 11.224], [6.162, 5.963, 5.955], [6.855, 2.518, 6.317], [9.676, 9.382, 6.861], [8.59, 4.231, 7.734], [10.389, 1.69, 6.281], [5.854, 8.513, 9.693], [3.717, 4.89, 7.786], [0.492, 8.458, 6.616], [2.528, 6.727, 12.649], [9.018, 5.492, 9.924], [5.483, 2.416, 9.703], [0.607, 5.714, 16.254], [3.404, 9.104, 23.562], [5.133, 7.184, 19.17], [8.444, 2.815, 18.201], [4.522, 0.739, 14.704], [1.655, 2.704, 23.132], [1.655, 7.952, 23.13], [4.185, 2.264, 16.173], [6.906, 6.663, 23.499], [1.723, 4.565, 18.68], [3.404, 5.288, 22.032], [5.155, 7.952, 23.131], [10.283, 5.799, 19.895], [3.41, 2.794, 19.695], [5.276, 6.358, 17.495], [6.284, 6.053, 14.752], [10.408, 0.039, 22.031], [7.298, 7.942, 16.231], [3.97, 4.023, 17.395], [10.402, 3.854, 23.556], [5.153, 9.419, 21.743], [1.648, 1.43, 19.403], [8.924, 1.251, 19.428], [7.703, 1.971, 16.49], [9.252, 2.394, 13.549], [7.958, 5.946, 16.086], [6.63, 2.066, 14.591], [10.406, 6.665, 23.498], [3.406, 1.414, 23.505], [1.655, 4.168, 21.74], [6.96, 9.545, 17.501], [3.351, 9.413, 14.516], [8.657, 9.423, 21.739], [1.657, 1.441, 21.55], [8.658, 6.694, 21.544], [8.655, 2.702, 23.125], [10.406, 9.106, 23.556], [0.978, 0.912, 15.78], [6.902, 3.852, 23.552], [5.151, 1.44, 21.544], [6.906, 1.413, 23.496], [8.35, 6.702, 19.544], [1.664, 6.513, 19.275], [5.155, 6.691, 21.547], [6.93, 0.485, 19.813], [5.153, 2.702, 23.126], [8.654, 4.171, 21.737], [8.66, 1.443, 21.543], [10.404, 5.288, 22.03], [1.657, 6.69, 21.547], [6.905, 0.036, 22.03], [0.015, 0.068, 19.94], [3.405, 3.855, 23.558], [0.685, 1.182, 17.669], [6.904, 5.288, 22.03], [3.405, 0.037, 22.036], [2.312, 9.751, 16.285], [5.076, 9.384, 18.178], [3.371, 1.137, 17.738], [2.079, 5.569, 15.604], [3.605, 5.786, 13.411], [1.658, 9.416, 21.738], [8.656, 7.955, 23.127], [7.153, 8.162, 19.025], [3.404, 6.663, 23.502], [10.405, 1.413, 23.502], [5.152, 4.169, 21.736], [3.245, 0.063, 19.889], [6.905, 9.104, 23.556], [5.87, 1.741, 17.395], [3.65, 5.536, 19.733], [6.757, 5.706, 19.933], [8.121, 3.977, 13.066], [4.474, 3.866, 14.911], [6.379, 4.044, 14.096], [7.53, 4.013, 15.835], [4.192, 7.855, 15.516], [9.801, 6.221, 15.237], [8.484, 0.282, 17.665], [4.975, 1.18, 19.316], [1.26, 10.24, 13.942], [9.744, 5.469, 13.212], [0.021, 2.657, 19.767], [4.127, 5.744, 15.793], [0.054, 4.255, 16.638], [2.682, 8.25, 13.138], [3.239, 9.659, 17.97], [2.26, 4.159, 13.883], [0.743, 6.781, 17.508], [8.59, 5.681, 17.894], [10.037, 4.101, 18.489], [3.074, 7.936, 18.866], [5.957, 7.886, 14.887]]}, "structure_after_r2SCAN": {"cell_angstrom": [10.5, 10.5, 29.0], "elements": "O O O O O O O O O Si O O Si Si O Si Si Si O O O O O O O Si O O O O O Si O O O O O O O O O O Si Si Si O Si O O O Si O O O Si Si O O Si Si Si O Si O Si Si O O Si O Si Si O Hf O O Hf Hf Hf O O Hf Hf O O O O Hf O O O O Hf Hf Hf Hf Hf O O O O Hf Hf O O O Hf O Hf O O O Hf Hf O O Hf O O Hf O Hf O O O Hf Hf O O O O O O Hf O O O O O O O O O O O Sc O O O O Sc O Sc O Sc O O Ga Sc O O Sc O Ga", "tags": "01101110110101000101001000100111001000011100110111111101000100000100111121112212122111121122111111222112222212221121222222121221111122122212111111111111111111111111", "positions_angstrom": [[2.528, 2.356, 7.98], [4.165, 8.663, 9.824], [8.547, 0.161, 10.634], [9.384, 2.866, 5.707], [4.049, 1.994, 10.39], [-0.099, 3.664, 13.689], [6.644, 10.552, 15.584], [5.701, 1.542, 8.365], [9.184, 1.61, 15.264], [3.187, 7.373, 9.736], [9.777, 0.232, 5.977], [2.433, 6.865, 11.032], [1.121, 2.605, 8.754], [5.916, 0.478, 14.162], [4.651, 5.591, 5.438], [5.046, 5.304, 8.592], [5.757, 1.38, 6.753], [9.596, 9.578, 10.055], [10.267, 6.33, 7.793], [5.278, 9.415, 13.708], [6.161, 8.542, 8.095], [0.676, 4.146, 8.598], [7.043, 0.486, 12.828], [8.3, 8.687, 6.426], [2.06, 7.514, 8.578], [2.782, 2.344, 6.362], [10.15, 1.342, 12.363], [6.246, 7.569, 5.652], [6.214, 5.723, 7.56], [9.252, 8.039, 10.27], [0.434, 9.807, 10.984], [8.276, 6.822, 10.637], [2.756, 3.814, 5.674], [6.211, 10.37, 6.278], [6.614, 1.942, 10.747], [10.495, 1.789, 7.913], [9.468, 9.701, 8.432], [2.093, 6.323, 6.268], [4.251, 1.66, 6.139], [6.163, 9.808, 10.556], [1.376, 2.224, 10.272], [5.568, 3.994, 9.42], [6.706, 8.83, 6.598], [8.045, 3.649, 6.294], [0.816, 0.231, 12.292], [1.949, 2.387, 15.274], [3.29, 5.213, 6.256], [0.94, 5.906, 12.855], [2.746, 3.295, 12.282], [4.43, 6.328, 9.613], [2.874, 4.251, 18.768], [2.376, 0.689, 12.022], [6.754, 7.26, 10.198], [8.301, 6.632, 12.217], [1.117, 7.121, 7.307], [7.074, 0.443, 11.191], [1.428, 1.684, 5.713], [7.371, 4.934, 5.466], [9.78, 4.975, 8.559], [2.691, 2.099, 11.25], [6.162, 5.963, 5.955], [6.855, 2.518, 6.317], [9.676, 9.382, 6.861], [8.59, 4.231, 7.734], [10.389, 1.69, 6.281], [5.806, 8.506, 9.675], [3.717, 4.89, 7.786], [0.492, 8.458, 6.616], [2.311, 6.757, 12.635], [9.006, 5.487, 9.929], [5.45, 2.407, 9.704], [0.273, 5.776, 16.164], [2.946, 9.235, 23.498], [4.701, 7.312, 19.075], [8.047, 2.931, 18.122], [4.282, 0.866, 14.626], [1.197, 2.834, 23.068], [1.198, 8.083, 23.066], [3.851, 2.35, 16.126], [6.449, 6.794, 23.434], [1.306, 4.668, 18.592], [2.946, 5.419, 21.968], [4.697, 8.082, 23.066], [9.852, 5.915, 19.823], [2.969, 2.909, 19.643], [4.824, 6.481, 17.421], [6.024, 6.157, 14.641], [9.951, 0.169, 21.967], [6.964, 8.032, 16.175], [3.581, 4.091, 17.344], [9.945, 3.984, 23.492], [4.696, 9.549, 21.678], [1.221, 1.554, 19.342], [8.476, 1.389, 19.373], [7.385, 2.059, 16.399], [8.929, 2.404, 13.437], [7.671, 6.044, 15.967], [6.442, 2.139, 14.429], [9.948, 6.795, 23.434], [2.948, 1.544, 23.44], [1.198, 4.298, 21.676], [6.565, 9.656, 17.441], [3.068, 9.533, 14.41], [8.199, 9.553, 21.674], [1.199, 1.572, 21.486], [8.2, 6.824, 21.48], [8.197, 2.832, 23.061], [9.948, 9.236, 23.492], [0.65, 0.996, 15.695], [6.444, 3.983, 23.487], [4.694, 1.57, 21.48], [6.448, 1.543, 23.431], [7.896, 6.778, 19.47], [1.241, 6.609, 19.195], [4.697, 6.821, 21.483], [6.484, 0.601, 19.749], [4.695, 2.833, 23.061], [8.196, 4.301, 21.673], [8.203, 1.573, 21.478], [9.947, 5.418, 21.966], [1.2, 6.82, 21.483], [6.447, 0.167, 21.965], [-0.434, 0.221, 19.884], [2.947, 3.986, 23.494], [0.36, 1.211, 17.586], [6.446, 5.418, 21.966], [2.947, 0.168, 21.972], [2.032, 9.862, 16.181], [4.675, 9.469, 18.122], [3.034, 1.236, 17.688], [1.748, 5.6, 15.54], [3.367, 5.861, 13.477], [1.2, 9.547, 21.674], [8.198, 8.085, 23.062], [6.741, 8.256, 18.946], [2.947, 6.793, 23.438], [9.948, 1.544, 23.438], [4.695, 4.3, 21.672], [2.807, 0.18, 19.831], [6.448, 9.234, 23.491], [5.536, 1.8, 17.291], [3.215, 5.648, 19.659], [6.304, 5.802, 19.861], [7.871, 4.045, 12.994], [4.231, 3.931, 14.889], [6.099, 4.132, 14.008], [7.199, 4.11, 15.75], [3.911, 7.975, 15.391], [9.519, 6.3, 15.115], [8.099, 0.383, 17.636], [4.553, 1.297, 19.248], [0.992, 10.32, 13.899], [9.534, 5.46, 13.14], [-0.399, 2.781, 19.672], [3.796, 5.846, 15.68], [-0.34, 4.338, 16.546], [2.35, 8.288, 13.113], [2.847, 9.772, 17.903], [1.973, 4.158, 13.831], [0.351, 6.846, 17.415], [8.172, 5.784, 17.81], [9.628, 4.231, 18.399], [2.636, 8.05, 18.789], [5.672, 7.982, 14.781]]}, "run_times": ["melt and quench of 2 cells with the learned potential PET-MAD, 64 runs (164 atoms): 4,152 to 5,146 s each on 4 vCPUs (AMD EPYC).", "r²SCAN relaxation, 127 runs (164 atoms): 97 to 1,127 s each on 16 vCPUs (AMD EPYC, Intel Xeon).", "HSE06 single point, 4 runs (164 atoms): 407 to 981 s each on 16 vCPUs (AMD EPYC, Intel Xeon)."]}